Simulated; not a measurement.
{"material": "CoGa₃ with Zn on 4 of 8 Co sites", "family": "alloyed compounds of solder joints and wire bonds", "design": {"compound": "CoGa3", "pad_additive": "Zn", "pad_percent": 50, "solder_additive": "none", "solder_percent": 50}, "formula": "CoZnGa6", "started_from": "a measured structure of the plain compound (Journal of Solid State Chemistry 164, 100, 2002; Crystallography Open Database 1536084)", "space_group_of_that_start": "P4_2/mnm", "method": "r²SCAN, at 0 K, with the cell and atoms relaxed and without spin–orbit coupling", "check_against_measurements": {"summary": "For plain compounds the change of volume passed its check against diffraction, where differences between two missed by 1.6 percentage points (root mean square, 106 crystals), or 2.1 for those of Fe and Co (19). So did an additive's effect on it in alloys without Fe or Co, missing by 0.8 in 10 series. The heat was compared with calorimetry on 52 crystals, and on 11 additions, whose effects it missed by 3.7 kJ for each mole of atoms, against a bar of 2.5, and the energy above rivals is unchecked.", "properties": {"change of volume": {"bar": "missed, with an error in an additive's effect of 1.01 percentage points in alloys with Fe or Co, the only ones that missed, against a bar of 1 and 1.7 for predicting no change", "least_change_taken_as_resolved": "2.2 percentage points"}, "heat of reaction": {"bar": "missed, with an error in a change of 11 kJ for each mole of atoms, against a bar of 8 and 27 for predicting no change", "least_change_taken_as_resolved": "11.1 kJ/mol of atoms"}}}, "warnings": "The compound is in the lowest of the ordered structures that were tried, which isn't always the one that is known, and it may form only when hot or under pressure. Most measured compounds of Cu, Ni, Fe and Co give out more heat than is calculated, so a positive heat needn't mean that one doesn't form. The rivals are the elements and a list of binary compounds, calculated in the same way, with no solid solutions or ternary compounds. Phonons aren't tested.", "volume_change_on_forming_from_the_solid_elements_percent": -5.39, "heat_of_formation_kJ_per_mole_of_atoms": -0.68, "energy_above_its_rivals_kJ_per_mole_of_atoms": 8.71, "rivals_lowest_mixture_by_shares_of_the_atoms": {"Zn": 0.125, "Ga": 0.375, "CoGa3": 0.5}, "largest_move_of_an_atom_on_relaxing_angstrom": 2.78, "largest_strain_of_the_cells_shape_percent": 2.9, "passes_the_test_of_stability": false, "test_of_stability": "On relaxing, no atom moves by over 0.6 Å and the cell's shape strains by at most 12%. The crystal also lies at most 5 kJ for each mole of atoms above its rivals, or, if the compound without additives already lies above its own rivals, at most 5 kJ more than that.", "volume_cubic_angstrom_per_atom": 16.58, "density_g_per_cm3": 6.794, "structure_before_relaxing": {"cell_angstrom": [[8.9791, 0.0, 0.0], [0.0, 8.9791, 0.0], [-4.4896, -4.4896, 6.5541]], "symbols": ["Co", "Co", "Co", "Zn", "Ga", "Ga", "Ga", "Ga", "Ga", "Ga", "Ga", "Ga", "Ga", "Ga", "Ga", "Ga", "Co", "Zn", "Zn", "Zn", "Ga", "Ga", "Ga", "Ga", "Ga", "Ga", "Ga", "Ga", "Ga", "Ga", "Ga", "Ga"], "fractional_positions": [[0.3462, 0.5, 0.0], [0.6538, 0.5, 0.0], [0.75, 0.4038, 0.5], [0.75, 0.0962, 0.5], [0.25, 0.75, 0.0], [0.0, 0.5, 0.5], [0.0, 0.0, 0.5], [0.25, 0.25, 0.0], [0.0247, 0.3727, 0.7454], [0.4753, 0.1273, 0.2546], [0.6227, 0.4707, 0.2454], [0.8773, 0.0293, 0.7546], [0.7207, 0.3727, 0.7454], [0.7793, 0.1273, 0.2546], [0.6227, 0.7747, 0.2454], [0.8773, 0.7253, 0.7546], [0.8462, 0.0, 0.0], [0.1538, 0.0, 0.0], [0.25, 0.9038, 0.5], [0.25, 0.5962, 0.5], [0.75, 0.25, 0.0], [0.5, 0.0, 0.5], [0.5, 0.5, 0.5], [0.75, 0.75, 0.0], [0.5247, 0.8727, 0.7454], [0.9753, 0.6273, 0.2546], [0.1227, 0.9707, 0.2454], [0.3773, 0.5293, 0.7546], [0.2207, 0.8727, 0.7454], [0.2793, 0.6273, 0.2546], [0.1227, 0.2747, 0.2454], [0.3773, 0.2253, 0.7546]]}, "structure_after_relaxing": {"cell_angstrom": [[8.8913, 0.0595, -0.0252], [0.0702, 8.852, -0.062], [-4.5036, -4.5172, 6.7855]], "symbols": ["Co", "Co", "Co", "Zn", "Ga", "Ga", "Ga", "Ga", "Ga", "Ga", "Ga", "Ga", "Ga", "Ga", "Ga", "Ga", "Co", "Zn", "Zn", "Zn", "Ga", "Ga", "Ga", "Ga", "Ga", "Ga", "Ga", "Ga", "Ga", "Ga", "Ga", "Ga"], "fractional_positions": [[0.37668, 0.51917, 0.05483], [0.71343, 0.53104, 0.06792], [0.78528, 0.37611, 0.49979], [0.83708, 0.11393, 0.55521], [0.28929, 0.78735, 0.08672], [0.02883, 0.6004, 0.596], [-0.03911, -0.1353, 0.36663], [0.19555, 0.24916, -0.0405], [0.07313, 0.42847, 0.7813], [0.53046, 0.06633, 0.22356], [0.66297, 0.45326, 0.25517], [0.66309, -0.05697, 0.63345], [0.68686, 0.35235, 0.71493], [0.83812, 0.15284, 0.26202], [0.63662, 0.78277, 0.29545], [0.76506, 0.67689, 0.67582], [0.82189, -0.03245, -0.0464], [0.06983, -0.06973, -0.1147], [0.33268, 0.97212, 0.51198], [0.29593, 0.58202, 0.55129], [0.74429, 0.23046, -0.04293], [0.32775, 0.2664, 0.51363], [0.46675, 0.37875, 0.37844], [0.76004, 0.72127, -0.02378], [0.52413, 0.90397, 0.89544], [1.02138, 0.54536, 0.24785], [0.08991, 0.95093, 0.19976], [0.42575, 0.57474, 0.85245], [0.21263, 0.92953, 0.70728], [0.36059, 0.65155, 0.33834], [0.08883, 0.23454, 0.17011], [0.41426, 0.26276, 0.83265]]}, "additives_sites": "One ordered arrangement, the lowest that the learned potential PET-MAD found on relaxing candidates. It also gave the starting volume.", "unused_percentage": "Where the design's additive is \"none\", nothing is added, and the percentage beside it has no effect.", "run_times": ["search of arrangements with the learned potential PET-MAD (32 atoms): 85 s on 16 vCPUs (Intel Xeon).", "r²SCAN relaxation of the cell (32 atoms): 5,332 s on 16 vCPUs (AMD EPYC).", "r²SCAN relaxation of the cell, 5 runs (32 atoms): 4,867 to 5,211 s each on 60 vCPUs (AMD EPYC, Intel Xeon).", "r²SCAN bands in the DFT code (32 atoms): 262 s on 60 vCPUs (AMD EPYC)."]}